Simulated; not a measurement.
{"formula": "Sr2Mg3Bi4", "space_group": "Cmce", "property": "orbital make-up of the electronic states", "method": {"name": "r²SCAN+rVV10, with Löwdin's projections of the states", "program": "our DFT code", "known_error": "In our tests on 61 crystals, our DFT code and VASP agreed within 0.05 eV on a centre and 1 point on a share nine times in ten, but another choice of orbitals often changes a share by 10 to 60% of itself, and typically moves a centre by 0.1 eV, or by 0.3 for an early metal's d and 0.7 for a metal's p."}, "notes": ["Our DFT code projects the states on free atoms' orbitals, made orthogonal by Löwdin's method, and our own script averages over energy, so counts and shares are approximate.", "A shell's centre is the mean energy of the middle 80% of its filled states, over all its element's atoms, and its marks are the means around their 10% and 90% points. Its count includes its share of the bonds, so a formally empty shell has one too.", "Energies are from the Fermi level, and states are counted down to −17 eV. A shell may have gaps between its marks, so its centre is a mean and needn't be a level. Weight in a distant band can pull a mark far out, and the centre too.", "Densities of states are of both spins, and are converged to about 5%, except beside narrow peaks and in dips. Those at the Fermi level are averaged over about 0.1 eV, so beside a steep edge they take in its tail.", "The rest of the states lies in shells that aren't named, such as most elements' outer s, or in no orbital, as between the atoms. Most metals' empty p shells aren't projected on, so their neighbours' counts and shares take in part of that weight.", "The empty d shell of Sr is projected on for the shares, and not for the counts.", "The d shell of Sr is wide enough to take in part of the neighbours' states, so its weight at the Fermi level can be too high.", "These states are calculated without spin–orbit coupling, which would split Bi 6p."], "structure": {"cell": {"a": 6.831, "b": 17.216, "c": 8.996}, "sites": [["Sr", "8f", 0, 0.1161, 0.4175], ["Mg", "4a", 0, 0, 0], ["Mg", "8e", 0.25, 0.2853, 0.25], ["Bi", "8e", 0.25, 0.4539, 0.25], ["Bi", "8f", 0, 0.1888, 0.0588]], "relaxed_in": "r²SCAN+rVV10", "starting_structure": "a calculated one from the Alexandria database"}, "values": {"filled_shells": {"Bi 6s": {"electrons_per_atom": 1.9, "centre_eV": -10.56, "lower_mark_eV": -11.5, "upper_mark_eV": -8.0}, "Bi 6p": {"electrons_per_atom": 4.5, "centre_eV": -2.06, "lower_mark_eV": -4.0, "upper_mark_eV": -0.5}}, "states_at_the_fermi_level_per_eV_per_atom": 0.26, "mean_states_per_eV_per_atom_in_ranges_from_the_fermi_level": {"−1.5 to 0 eV": 0.61, "−0.3 to 0 eV": 0.39, "0 to 0.3 eV": 0.15, "0 to 1.5 eV": 0.099}, "shares_at_the_fermi_level_percent": {"Bi 6p": 81, "Sr 4d": 12, "Bi 6s": 2, "the rest": 6}, "states_at_the_fermi_level_per_eV_per_atom_of_its_element": {"Sr 4d": 0.14, "Bi 6s": 0.01, "Bi 6p": 0.47}}, "ground_state": {"method": "r²SCAN+rVV10", "program": "our DFT code", "energy_above_hull_meV_per_atom": 63, "magnetic_order": "none"}, "notes_on_the_results": {"notes": ["Within 1.5 eV of the Fermi level the density of states, per eV and atom and averaged over about 0.1 eV, is highest (0.76) at −0.85 eV. Within 1.5 eV of the Fermi level it is lowest (0.049) at +0.80 eV."]}, "run_times": {"this_property": ["Our DFT code, r²SCAN+rVV10 single point with density of states, 2 runs (18 atoms, 144 k-points, 968-point k-mesh for the density of states): 79 s to 2.6 min each on 16 vCPUs (Intel Xeon).", "Of these, the runs added for the analysis of the shells (methods run: r²SCAN+rVV10) used 21 vCPU-minutes.", "Of these, the runs added for the analysis of the Fermi level (methods run: r²SCAN+rVV10) used 41 vCPU-minutes.", "A calculation may also rest on runs that weren't added for it."]}}